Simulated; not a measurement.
{"property": "adsorption energy", "adsorbate": "PH3", "adsorbate_name": "phosphine", "adsorbate_formula": "H3P", "surface": "bare β-Mo₂N(001)", "series": ["Adsorption of the hydrides of Si, P, S and Cl on bare β-Mo₂N(001), changing the element", "Adsorption of PH3 on the bare (100) faces of cubic nitrides and carbides, changing the compound"], "definition": "The energy of the slab with one adsorbate, less those of the relaxed clean slab and the free adsorbate, so that a negative one means binding. It has no zero-point, thermal or spin–orbit term.", "method": "Plane-wave PAW DFT, with a dipole correction and Gaussian smearing of 0.2 eV, extrapolated to none. r²SCAN+rVV10 relaxed the slabs at a cutoff of 570 eV with a shifted 2×2 mesh, and their energies are single points with a Γ-centred 3×3 mesh. rev-vdW-DF2, vdW-DF2 and RPBE each relaxed the lowest structure and its references again, with no search of its own (so a looser form may be lower in it) and with the slab scaled to its own lattice, at 510 eV (570 for vdW-DF2). The free adsorbate is in a box, at Γ with 0.01 eV of smearing. The DFT code's cutoffs are the middle of a smooth edge, and its single points have its search for lower electronic states. The slab's runs have no spin, though r²SCAN+rVV10 would lower the clean one's free energy at this smearing by 0.04 eV by making it magnetic, which is probably an artefact.", "slab": "The slab was cut from the bulk crystal, with 4 atomic layers. The lowest 2 are held at the bulk's places. The best arrangements from annealing with the learned potential PET-MAD-S were at most 0.01 eV lower in DFT. Its cell has 64 Mo and 32 N, and one adsorbate on one side, which is 0.69 per nm².", "search": "The learned potential PET-MAD with D3 and another learned potential proposed poses from 208 starts and 48 further moves. DFT took a few steps in 13 trials, and went on to relax 6. The search was for the whole molecule, and didn't look for its reactions, whose products may lie much lower. Starts were put in contact, so a barrier may lie between the gas and a structure here.", "known_errors": "Against 5 measured energies of small molecules on RuO₂, IrO₂ and TiN, r²SCAN+rVV10 failed our check. It missed them by 0.47 eV on average (41% of their mean), mostly binding too strongly. The other methods' errors in the energies were 31% in rev-vdW-DF2, 17% in vdW-DF2 and 36% in RPBE. None of those adsorbates had P. Against the RPA on its own structures, on Cu, Ru, Mo and TiN, r²SCAN+rVV10 bound molecules more strongly by 0.42 eV on average (44%, in 38 cases), and atoms and radicals by 0.45 eV (12%, in 17). rev-vdW-DF2 did so by 21% and 13%. In 70 random cases, two searches that were at least as thorough as this one differed by over 0.05 eV in five (by up to 1.2 eV, or about 50%), and in a sixth only one of them found a minimum with the molecule whole. So a lower structure is missed in a few per cent or more. In 25 cases, 1.3 to 2 times the area moved the energy by 0.02 eV on average (1%), and 0.19 at most. On ten metallic faces two more held layers moved CO's and O's energies by 0.06 eV on average (2%), and by 0.13 at most.", "notes": ["The energies here count from a higher, metastable form."], "adsorption_energy_eV": {"r²SCAN+rVV10": -1.29, "rev-vdW-DF2": -1.21, "vdW-DF2": -0.86, "RPBE": -0.67}, "agreement": "The 4 functionals agree on the sign. They span 0.62 eV, or 48% of r²SCAN+rVV10's value.", "lower_product_from_another_start": {"about": "So in r²SCAN+rVV10 the whole adsorbate is at best metastable. The barrier to this wasn't calculated and may be high, and other products may lie lower.", "binding": "It is split into HP (bonded to the surface's Mo) and 2 × H (bonded to the surface's Mo). Within the adsorbate 2 P–H bonds opened.", "energy_from_the_same_zero_eV": {"r²SCAN+rVV10": -3.35, "rev-vdW-DF2": -3.2, "vdW-DF2": -1.88, "RPBE": -2.34}}, "log10_of_the_desorption_rate_per_s": {"about": "Only an estimate, which takes the binding energy for the barrier. Its prefactor of 1e15 per second is assumed, and could be off by two or three powers of ten. Each 0.1 eV of error in the energy is about another, and r²SCAN+rVV10 mostly binds too strongly, so the true rate is probably higher, and may lie outside the range. A reaction may come first.", "150 °C": {"r²SCAN+rVV10": 0, "range_over_the_functionals": [0, 7]}, "300 °C": {"r²SCAN+rVV10": 4, "range_over_the_functionals": [4, 9]}}, "in_r²SCAN+rVV10": {"geometry": {"about": "A bond here is a distance within 0.4 Å of the sum of two covalent radii, or 0.3 Å with H.", "binding": "Its P is bonded to 1 Mo of the surface.", "bonds_to_the_surface": {"adsorbate P (which had bonds to 3 H) to surface Mo (which had 2 N among its neighbours)": {"ang": [2.48], "bond_index_ICOBI": [0.54]}}, "height_of_its_lowest_P_over_the_outermost_Mo_and_N_ang": 2.3, "its_most_changed_bonds_free_and_adsorbed_ang": {"P–H": [[1.419, 1.413], [1.419, 1.418], [1.419, 1.418]]}, "angles_free_and_adsorbed_deg": {"at its bonded P": [[92.8, 92.8, 92.8], [95.9, 97.7, 97.8]]}, "largest_move_in_the_slab_but_for_H_ang": {"N": 0.09}, "shortest_distance_to_its_periodic_images_ang": 9.95}, "parts_of_the_energy_eV": {"straining_the_slab": 0.1, "straining_the_adsorbate": 0.03, "joining_the_two_in_those_shapes": -1.42}, "rVV10's_term_within_the_whole_eV": -0.23, "bader_charges_e": {"net_on_the_adsorbate's_atoms": -0.01, "at_its_closest_bonds_before_and_after": {"adsorbate P (which had bonds to 3 H)": [1.52, 1.55], "surface Mo (which had 2 N among its neighbours)": [0.62, 0.69]}}, "dipole_of_the_free_adsorbate_debye": 0.64, "work_function_clean_and_covered_eV": [3.79, 3.5], "d_band_centre_of_the_clean_site_from_the_fermi_level_eV": {"Mo": -0.34}, "vibrations": {"about": "Harmonic and unscaled. The slab is fixed but for atoms bonded to the adsorbate (unless 6.5 or more times as heavy as their partner), so some modes are partly the slab's. The zero-point change is with all of it fixed. The adsorbed list has only modes with over 12% of their kinetic energy on the adsorbate. Modes against the surface are rough, and those under 100 cm⁻¹ aren't listed.", "free_per_cm": [2404, 2403, 2392, 1132, 1132, 1000], "adsorbed_per_cm": [2416, 2373, 2359, 1115, 1076, 995, 482, 471, 287, 147], "change_of_zero_point_energy_on_adsorption_eV": 0.08}, "other_relaxed_structures": [{"binding": "Its P is near enough to the surface's Mo for a long or partial bond.", "closest_bonds": ["adsorbate P (which had bonds to 3 H) to surface Mo (which had 2 N among its neighbours), 3.03 Å"], "energy_from_the_same_zero_eV": -0.5}], "structure": {"about": "In Å, from the slab's nearest atom, with z along the outward normal.", "cell_ang": [[12.014, 0.0, 0.0], [0.0, 12.014, 0.0], [0.0, 0.0, 23.0]], "adsorbate": ["P 0.01 -0.02 2.47", "H -1.17 -0.31 3.21", "H 0.86 -0.95 3.12", "H 0.38 1.12 3.23"], "nearest_atoms_of_the_slab": ["Mo 0.00 0.00 0.00", "N 1.54 -1.54 0.26", "N -1.54 1.54 0.29", "Mo -3.03 0.00 0.02", "Mo 0.00 3.03 0.02", "Mo -0.02 -3.02 0.03", "Mo 3.02 0.02 0.03", "Mo 3.01 -3.01 -0.06", "N -4.52 -1.51 0.33", "N 1.50 4.51 0.33"]}}, "as_the_other_functionals_relaxed_it": {"rev-vdW-DF2": {"lattice_longer_by_percent": 0.3, "bond_from_its_P_to_Mo_ang": 2.48}, "vdW-DF2": {"lattice_longer_by_percent": 2.9, "bond_from_its_P_to_Mo_ang": 2.58}, "RPBE": {"lattice_longer_by_percent": 1.0, "bond_from_its_P_to_Mo_ang": 2.52}}, "orbital_levels_from_the_vacuum_eV": {"about": "An empty level within 1.2 eV of the vacuum is left out.", "r²SCAN+rVV10": {"free_adsorbate": {"highest_filled": -6.95}}}, "runs_below": "They are those on the slab with its adsorbate, and any that ran out of memory. The references' had like inputs, and are left out with their warnings. The first steps were stopped after six on purpose, which the DFT code can call a failure.", "run_times": ["relaxations with a learned potential, and not DFT (100 atoms): 27 s on one shared H100.", "search for poses with the learned potential PET-MAD-S 1.6.0 and D3 (100 atoms): 897 s on 16 vCPUs (AMD EPYC).", "r²SCAN+rVV10 first steps from several poses in the DFT code, 4 runs (100 atoms): 615 to 2,697 s each on 8 vCPUs (AMD EPYC, Intel Xeon).", "r²SCAN+rVV10 relaxation, 3 runs (100 atoms): 113 to 224 s each on 8 vCPUs (AMD EPYC, Intel Xeon).", "r²SCAN+rVV10 forces at displaced structures, for vibrations, in the DFT code (100 atoms): 2,437 s on 8 vCPUs (AMD EPYC).", "r²SCAN+rVV10 single point, 4 runs (100 atoms): 367 to 758 s each on 16 vCPUs (AMD EPYC, Intel Xeon).", "rev-vdW-DF2 relaxation, 2 runs (100 atoms): 187 to 209 s each on 8 vCPUs (Intel Xeon).", "rev-vdW-DF2 single point, 2 runs (100 atoms): 77 to 299 s each on 16 vCPUs (AMD EPYC, Intel Xeon).", "vdW-DF2 relaxation, 2 runs (100 atoms): 237 to 707 s each on 8 vCPUs (AMD EPYC, Intel Xeon).", "vdW-DF2 single point, 2 runs (100 atoms): 112 to 161 s each on 16 vCPUs (Intel Xeon).", "RPBE relaxation, 2 runs (100 atoms): 250 to 455 s each on 8 vCPUs (Intel Xeon).", "RPBE single point, 2 runs (100 atoms): 66 to 135 s each on 16 vCPUs (AMD EPYC)."]}